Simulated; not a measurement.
{"formula": "Hf2Co2Ir2GaAl", "space_group": "P-4m2", "property": "surface energy and work function", "of": {"face": "(1 0 1)", "terminations": ["half a plane of Co, with GaAl at 0.89 Å beneath it as cut", "half a plane of Co, with 2 Hf at 0.89 Å beneath it as cut"]}, "method": {"name": "r²SCAN on a slab", "program": "dft", "known_error": "In our r²SCAN tests on four faces of Fe and Ni, work functions were 0.25 to 1.0 eV too low, and Fe's mean surface energy matched measurement; other magnets' are untested."}, "notes": ["The slab was started in the crystal's magnetic order, and no other was tried at the face.", "The surface stress is rough: in our test on one face of a metal, it went from 0.8 to 1.9 N/m with the mesh and the thickness.", "The moments are sizes, for each element's outermost atoms, however deep those lie. Each is within a sphere whose radius is about 0.4 of its atom's shortest bond, so a change in that bond at the face changes the value by that alone.", "The cut leaves half of one plane on each side, and a face that ends in a whole plane can have very different values.", "The slab's two sides differ, so its energy and stress are their means, and any pair of numbers is in the order of the terminations.", "The slab is bare and stoichiometric. A learned potential (PET-OMat) chose its cut and starting positions, from which r²SCAN relaxed it, with its middle held. A reconstruction may have been missed, and no other thickness was tried.", "The values leave out spin–orbit coupling.", "The remaining notes are on the crystal's structure and ground state.", "r²SCAN can give a metal moments that are too large, or that the real one lacks, and can choose the wrong order."], "structure": {"cell": {"a": 4.378, "c": 6.197}, "sites": [["Hf", "1a", 0, 0, 0], ["Hf", "1c", 0.5, 0.5, 0.5], ["Co", "2g", 0, 0.5, 0.2505], ["Ir", "2g", 0, 0.5, 0.7469], ["Ga", "1b", 0.5, 0.5, 0], ["Al", "1d", 0, 0, 0.5]], "relaxed_in": "r²SCAN", "starting_structure": "a calculated one from the Open Quantum Materials Database", "slab": {"atoms": 24, "thickness_A": 10.7, "surface_cell": {"a": 4.38, "b": 7.59, "gamma": 90.0}}}, "values": {"mean_surface_energy_J_per_m2": 2.32, "work_function_eV": [4.29, 3.54], "mean_tensile_surface_stress_averaged_over_directions_N_per_m": 1.8, "outer_atoms_move_out_from_slab_middle_A": [{"Co": -0.26}, {"Co": -0.36}], "moment_within_spheres_of_topmost_atoms_μB": [{"Co": 1.94}, {"Co": 1.69}], "their_moment_within_spheres_in_the_crystal_μB": [{"Co": 1.45}, {"Co": 1.45}]}, "ground_state": {"method": "r²SCAN", "program": "dft", "energy_above_hull_meV_per_atom": 0, "magnetic_order": "antiferromagnetic"}, "notes_on_the_results": {"notes": ["The cut breaks 18.1 Co–Ir (3.10 to 3.12 Å), 12.0 Hf–Co (2.68 Å), 9.0 Co–Ga (2.68 Å), 9.0 Hf–Al (3.10 Å), 9.0 Hf–Ga (3.10 Å), 6.0 Hf–Ir (2.67 to 2.69 Å), 3.0 Co–Al (2.68 Å), 3.0 Ir–Al (2.67 Å) and 3.0 Ir–Ga (2.69 Å) bonds per nm², for the two new faces together.", "Another cut of this face gives 2.3 J/m², as the mean of its two sides."]}, "run_times": {"this_property": ["The learned potential PET-OMat, first guess at the structure, which DFT may not use (8 atoms): 10 s on 4 vCPUs (AMD EPYC).", "The learned potential PET-OMat, screening and relaxations of candidate slabs, 4 runs (at most 96 atoms): from 17 s (1 face) to 2.6 min (13 faces) on 16 vCPUs (AMD EPYC), summing to 4.2 min.", "r²SCAN relaxation in a fixed cell, 6 runs (spin-polarised, cell with vacuum): from 99 s (24 atoms, 45 k-points, 6 steps) to 6.3 min (24 atoms, 54 k-points, 5 steps) on 16 vCPUs, summing to 21 min.", "r²SCAN single point, 10 runs (spin-polarised): from 76 s (8 atoms, 1,755 k-points) to 5.1 min (24 atoms, 104 k-points, cell with vacuum) on 16 vCPUs, summing to 28 min.", "Together these used 14 vCPU-hours.", "These runs were for 6 cuts of its faces together."]}}